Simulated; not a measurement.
{"formula": "RbIrTeO6", "space_group": "P312", "property": "a calculation that gave no result", "of": {"calculation": "magnetocrystalline anisotropy", "settings": {"functional": "r2SCAN", "self-consistent": false}}, "method": {"name": "magnetocrystalline anisotropy, for the crystal as relaxed in r²SCAN", "program": "dft"}, "notes": ["The remaining notes are on the crystal's structure and ground state.", "The ground state's two gaps alone don't show whether spin–orbit coupling has inverted the bands.", "With spin–orbit coupling a gap in r²SCAN is usually too narrow, unless the bands are inverted, so it needn't be nearer the real one than the gap without.", "The magnetic orders were compared without spin–orbit coupling, which is strong on Ir, and can change which is lowest.", "r²SCAN can choose the wrong magnetic order, or give one to a crystal that really has none."], "caution": "The crystal's structure or ground state is in some doubt; see the notes after the results.", "structure": {"cell": {"a": 5.235, "c": 6.347}, "sites": [["Rb", "1a", 0, 0, 0], ["Ir", "1d", "1/3", "2/3", 0.5], ["Te", "1f", "2/3", "1/3", 0.5], ["O", "6l", -0.0015, 0.3856, 0.6727]], "relaxed_in": "r²SCAN", "starting_structure": "a calculated one from the Alexandria database"}, "ground_state": {"method": "r²SCAN", "program": "dft", "energy_above_hull_meV_per_atom": 19, "magnetic_order": "antiferromagnetic", "kind_of_order_is_decided_in_this_method": false}, "notes_on_the_results": {"notes": ["The anisotropy is not settled, since the spins' response to spin–orbit coupling could not be solved in second variation. Self-consistent runs, which don't need that response, weren't made.", "The remaining notes are on the crystal's structure and ground state.", "The magnetic order is undecided, since the lowest states are too close to rank with confidence.", "Without a U, the gap in r²SCAN of a compound with moments on an open d shell can be several times too narrow.", "By the formula's charges, its Ir has four 5d electrons, and in an octahedron spin–orbit coupling usually leaves such an ion with no moment (J = 0). So the real crystal may well have no moments on Ir, and no order of them. In our tests K₂OsBr₆ and Ba₂YIrO₆ kept their moments even with the coupling, though both are really non-magnetic (Warzanowski et al., doi:10.1103/PhysRevB.108.125120, 2023; and Hammerath et al., arXiv:1707.06027, 2017)."]}, "run_times": {"this_calculation": ["r²SCAN single point with force-theorem magnetic anisotropy, stopped by an error (18 atoms, 75 k-points, spin-polarised): 48 s on 16 vCPUs (Intel Xeon).", "r²SCAN single point (18 atoms, 75 k-points, spin-polarised): 44 s on 4 vCPUs (Intel Xeon).", "pymatgen, Ewald sums of magnetic dipoles: 1 s on 4 vCPUs (AMD EPYC).", "Together these used 16 vCPU-minutes."]}}